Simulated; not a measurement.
{"formula": "C16H14N2O", "space_group": "P-1", "property": "effective masses", "method": {"name": "r²SCAN+rVV10 without spin–orbit coupling or phonons, as the bare bands' conductivity masses, averaged over each edge's carriers at 300 K", "program": "The DFT code and BoltzTraP2 26.3.1"}, "notes": ["A carrier's mass is the harmonic mean over directions.", "The distance to the next band is the least at one k-point, among the states within 0.1 eV of the edge.", "A density-of-states mass gives the effective density of states at 300 K, and can lie under the conductivity mass where a band isn't parabolic.", "Coordinates of k are in the reciprocal axes of the conventional cell.", "The remaining notes are on the crystal's structure and ground state.", "In a crystal of molecules, the gap in r²SCAN+rVV10 was typically 35 to 45% narrower than by G₀W₀ in our tests."], "structure": {"cell": {"a": 7.244, "b": 8.988, "c": 10.16, "alpha": 67.01, "beta": 89.2, "gamma": 82.59}, "sites": [["C", "2i", 0.0007, 0.2323, 0.4281], ["C", "2i", 0.0136, 0.7904, 0.1898], ["C", "2i", 0.0626, 0.5878, 0.6567], ["C", "2i", 0.0845, 0.9335, 0.1758], ["C", "2i", 0.1255, 0.6446, 0.2615], ["C", "2i", 0.2, 0.231, 0.4777], ["C", "2i", 0.2611, 0.9269, 0.2315], ["C", "2i", 0.2691, 0.372, 0.3515], ["C", "2i", 0.3039, 0.6362, 0.319], ["C", "2i", 0.3101, 0.3682, 0.1017], ["C", "2i", 0.3616, 0.8459, 0.8002], ["C", "2i", 0.3696, 0.3145, 0.2443], ["C", "2i", 0.3738, 0.7786, 0.3035], ["C", "2i", 0.4148, 0.3151, 0.0082], ["C", "2i", 0.4214, 0.7922, 0.9429], ["C", "2i", 0.465, 0.7925, 0.7075], ["H", "2i", 0.0016, 0.8333, 0.6429], ["H", "2i", 0.0037, 0.0508, 0.1166], ["H", "2i", 0.0925, 0.8172, 0.485], ["H", "2i", 0.1224, 0.2064, 0.855], ["H", "2i", 0.183, 0.4528, 0.063], ["H", "2i", 0.196, 0.2623, 0.5715], ["H", "2i", 0.2353, 0.9312, 0.7607], ["H", "2i", 0.2885, 0.1151, 0.5025], ["H", "2i", 0.314, 0.0392, 0.2165], ["H", "2i", 0.3414, 0.8348, 0.0153], ["H", "2i", 0.3684, 0.3593, 0.8969], ["H", "2i", 0.417, 0.8332, 0.5965], ["H", "2i", 0.4768, 0.5478, 0.616], ["H", "2i", 0.5126, 0.7741, 0.3441], ["O", "2i", 0.2205, 0.5142, 0.6771], ["N", "2i", 0.0945, 0.4832, 0.2938], ["N", "2i", 0.3824, 0.4754, 0.389]], "relaxed_in": "r²SCAN+rVV10", "starting_structure": "a measured one from the Crystallography Open Database"}, "values": {"electron_mass_mₑ": 4.3, "electron_masses_by_direction_mₑ": {"at 22° from [1−10]": 2.5, "at 6° from [01−1]": 4.8, "at 13° from [111]": 12}, "electron_density_of_states_mass_mₑ": 6.7, "effective_density_of_conduction_states_at_300_K_per_cm3": 4.4e+20, "conduction_bottom_at": "zone-boundary point k = (0.5, 0, −0.5)", "distance_to_the_next_conduction_band_eV": 0.0, "hole_mass_mₑ": 15, "hole_masses_by_direction_mₑ": {"at 7° from the normal to the ab plane": 9.8, "at 18° from the normal to the bc plane": 14, "at 17° from b": 34}, "hole_density_of_states_mass_mₑ": 12, "effective_density_of_valence_states_at_300_K_per_cm3": 1.1e+21, "valence_top_at": "near k = (0.41, −0.32, 0.31)", "distance_to_the_next_valence_band_eV": 0.0}, "ground_state": {"method": "r²SCAN+rVV10", "program": "dft", "energy_above_hull_meV_per_atom": 172, "magnetic_order": "none"}, "notes_on_the_results": {"notes": ["The valence band comes within 0.02 eV of its top at the zone-boundary point k = (0.5, 0, −0.5) too."], "on_the_method": {"known_error": "We have no test on crystals of molecules or on bands as narrow as its electrons' and holes', whose masses depend strongly on the functional, and whose real carriers often hop as small polarons."}}, "run_times": {"this_property": ["r²SCAN+rVV10 single point with band energies, 6 runs (66 atoms, 24 k-points): from 9 s (bands at 2 k-points) to 74 s (bands at 320 k-points) on 16 vCPUs, summing to 3.5 min.", "BoltzTraP2, band interpolation and Boltzmann transport (66 atoms, 7 bands, 432 irreducible k-points): 6 s on 4 vCPUs (AMD EPYC).", "Together these used 57 vCPU-minutes."]}}